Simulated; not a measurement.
{"formula": "MnAu", "space_group": "P4/mmm", "property": "surface energy and work function", "of": {"face": "(1 0 0)", "termination": "half a plane of Au, with Mn at 1.64 Å beneath it as cut"}, "method": {"name": "r²SCAN on a slab", "program": "dft", "known_error": "In our r²SCAN tests on four faces of Fe and Ni, work functions were 0.25 to 1.0 eV too low, and Fe's mean surface energy matched measurement; other magnets' are untested."}, "notes": ["The slab was started in the crystal's magnetic order, and no other was tried at the face.", "The surface stress is rough: in our test on one face of a metal, it went from 0.8 to 1.9 N/m with the mesh and the thickness.", "The moments are sizes, for each element's outermost atoms, however deep those lie. Each is within a sphere whose radius is about 0.4 of its atom's shortest bond, so a change in that bond at the face changes the value by that alone.", "The cut leaves half of one plane on each side, and a face that ends in a whole plane can have very different values.", "The slab is bare and stoichiometric. A learned potential (PET-OMat) chose its cut and starting positions, from which r²SCAN relaxed it. A reconstruction may have been missed, and no other thickness was tried.", "The values leave out spin–orbit coupling.", "The remaining notes are on the crystal's structure and ground state.", "r²SCAN can give a metal moments that are too large, or that the real one lacks, and can choose the wrong order.", "r²SCAN's large moments on Mn made several metals' volumes over 5% too large in our tests."], "values": {"surface_energy_J_per_m2": 1.58, "work_function_eV": 4.42, "tensile_surface_stress_averaged_over_directions_N_per_m": 1.2, "outer_atoms_move_out_from_slab_middle_A": {"Au": -0.12}, "moment_within_spheres_of_topmost_atoms_μB": {"Mn": 4.27}, "their_moment_within_spheres_in_the_crystal_μB": {"Mn": 4.2}}, "structure": {"cell": {"a": 3.283, "c": 3.052}, "sites": [["Mn", "1a", 0, 0, 0], ["Au", "1d", 0.5, 0.5, 0.5]], "relaxed_in": "r²SCAN", "starting_structure": "a calculated one from the Materials Project", "slab": {"atoms": 16, "thickness_A": 13.1, "surface_cell": {"a": 3.28, "b": 6.1, "gamma": 90.0}}}, "ground_state": {"method": "r²SCAN", "program": "dft", "energy_above_hull_meV_per_atom": 0, "magnetic_order": "antiferromagnetic"}, "notes_on_the_results": {"notes": ["The cut breaks 39.9 Mn–Au (2.78 Å), 20.0 Au–Au (3.05 to 3.28 Å) and 10.0 Mn–Mn (3.28 Å) bonds per nm², for the two new faces together.", "Another cut of this face gives 1.5 J/m², as the mean of its two sides.", "The remaining notes are on the crystal's structure and ground state.", "The crystal's relaxation began in space group Pm-3m with 2 atoms in the primitive cell, and didn't keep that symmetry."]}, "run_times": {"this_property": ["The learned potential PET-OMat, first guess at the structure, which DFT may not use (4 atoms): 8 s on 4 vCPUs (AMD EPYC).", "The learned potential PET-OMat, screening and relaxations of candidate slabs, 3 runs (at most 96 atoms): from 28 s (1 face) to 1.7 min (12 faces) on 16 vCPUs, summing to 2.7 min.", "r²SCAN relaxation in a fixed cell (20 atoms, 48 k-points, spin-polarised, cell with vacuum, 4 steps): 40 s on 16 vCPUs (AMD EPYC).", "r²SCAN single point (20 atoms, 108 k-points, spin-polarised, cell with vacuum): 44 s on 16 vCPUs (AMD EPYC).", "r²SCAN single point (4 atoms, 3,024 k-points, spin-polarised): 42 s on 4 vCPUs (Intel Xeon 6975P-C).", "r²SCAN relaxation in a fixed cell, 4 runs (spin-polarised, cell with vacuum): from 19 s (12 atoms, 121 k-points, 4 steps) to 73 s (24 atoms, 66 k-points, 5 steps) on 16 vCPUs (AMD EPYC), summing to 2.7 min.", "r²SCAN single point, 5 runs (spin-polarised): from 24 s (8 atoms, 1,683 k-points) to 79 s (24 atoms, 153 k-points, cell with vacuum) on 16 vCPUs (AMD EPYC), summing to 3.4 min.", "r²SCAN single point, 2 runs (4 atoms, spin-polarised): 18 s (3,179 k-points) and 51 s (3,060 k-points) on 4 vCPUs (AMD EPYC).", "Together these used 2.9 vCPU-hours.", "These runs were for 5 cuts of its faces together."]}}